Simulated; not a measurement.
{"formula": "MnPd4PtP", "space_group": "P4/mmm", "property": "magnetic moments under pressure", "method": {"name": "r²SCAN, from cells of slightly less and more volume with the shape and atoms relaxed, at 0 K", "program": "dft", "known_error": "In our tests of r²SCAN on three strongly magnetic metals, the net moment's fall with pressure was within 12% of the measured one in two of them, but three times too small in YFe₂, and in 29 crystals whose d ln m/d ln V was 1 or more, another meta-GGA found no magnetic order in half, and typically differed by a factor of two in the rest."}, "notes": ["The values leave out spin–orbit coupling.", "The remaining notes are on the crystal's structure and ground state.", "r²SCAN can give a metal moments that are too large, or that the real one lacks, and can choose the wrong order."], "structure": {"cell": {"a": 3.897, "c": 6.887}, "sites": [["Mn", "1a", 0, 0, 0], ["Pd", "4i", 0, 0.5, 0.2942], ["Pt", "1c", 0.5, 0.5, 0], ["P", "1d", 0.5, 0.5, 0.5]], "relaxed_in": "r²SCAN", "starting_structure": "a calculated one from the Open Quantum Materials Database"}, "values": {"log_moment_slope_with_log_volume": 0.2, "hydrostatic_bulk_modulus_GPa": 182}, "ground_state": {"method": "r²SCAN", "program": "dft", "energy_above_hull_meV_per_atom": 0, "magnetic_order": "ferromagnetic"}, "notes_on_the_results": {"notes": ["With 2% less and more volume (steps of 0.02 in ln V), and the shape and atoms relaxed, in the same magnetic order, the pressure changes by +3.82 and −3.44 GPa, which is a bulk modulus of 182 GPa. Each 1% of volume changes a by 0.33% and c by 0.35%.", "The integral of the spin density's size, which is 0.71 μB per atom, changes by −0.41% when squeezed and by +0.40% when stretched, so d ln m/d ln V is 0.20. The net moment changes by −0.018 and +0.020 μB per formula unit."]}, "run_times": {"this_property": ["r²SCAN relaxation in a fixed cell, 5 runs (7 atoms, 810 k-points, spin-polarised): from 10 s (1 step) to 15 s (3 steps) on 16 vCPUs (AMD EPYC), summing to 60 s."]}}